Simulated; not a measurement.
{"formula": "Y5ZnIn4", "space_group": "P4/mmm", "property": "plasma frequency and Fermi velocity", "method": {"name": "r²SCAN", "program": "The DFT code and BoltzTraP2 26.3.1", "known_error": "In our tests on 28 metals, its plasma frequencies missed the measured ones by 13% in the median and were mostly too high, most of all in the magnets Fe and FeSn, at 1.7 and 2.6 times the measured."}, "notes": ["BoltzTraP2 interpolated the bands from 800 irreducible k-points. The sums over the Fermi surface are at 300 K, without spin–orbit coupling. The plasma frequency is Drude's, unscreened. All electrons are taken to have one mean free path λ, which isn't calculated. Correlations that make electrons heavier are left out.", "These are the figures of the magnetic order that is given, and can change much with that order."], "caution": "The crystal's structure or ground state is in some doubt; see the notes after the results.", "structure": {"cell": {"a": 3.595, "c": 19.86}, "sites": [["Y", "1a", 0, 0, 0], ["Y", "2g", 0, 0, 0.208], ["Y", "2g", 0, 0, 0.413], ["Zn", "1d", 0.5, 0.5, 0.5], ["In", "2h", 0.5, 0.5, 0.1044], ["In", "2h", 0.5, 0.5, 0.3121]], "relaxed_in": "r²SCAN", "starting_structure": "a calculated one from the Alexandria database"}, "values": {"plasma_frequency_eV": 3.22, "rms_fermi_velocity_1e5_m_per_s": 4.9, "resistivity_times_mean_free_path_1e-16_ohm_m2": 28.0, "lowest_plasma_frequency_eV": 2.09, "highest_plasma_frequency_eV": 3.66, "resistivity_times_mean_free_path_along_best_axis_1e-16_ohm_m2": 21.4, "resistivity_times_mean_free_path_along_worst_axis_1e-16_ohm_m2": 74.0}, "ground_state": {"method": "r²SCAN", "program": "dft", "energy_above_hull_meV_per_atom": 24, "magnetic_order": "antiferromagnetic", "kind_of_order_is_decided_in_this_method": false}, "notes_on_the_results": {"notes": ["The plasma frequency is 3.66 eV in the ab plane and 2.09 along c, with a root mean square of 3.22. On their own k-mesh, these sums have 0.42 states per eV and atom at the Fermi level.", "The resistivity times λ is 21.4 × 10⁻¹⁶ Ω m² in the ab plane and 74.0 along c, with a harmonic mean of 28.0.", "The remaining notes are on the crystal's structure and ground state.", "The magnetic order is undecided, since the lowest states are too close to rank with confidence. DFT often gives a metal weak moments that the real one lacks, so this one's may not be real."]}, "run_times": {"this_property": ["r²SCAN single point with band energies, 10 runs (20 atoms, 196 k-points, spin-polarised): from 38 s (bands at 64 k-points) to 3.1 min (bands at 320 k-points) on 16 vCPUs (AMD EPYC), summing to 20 min.", "BoltzTraP2, band interpolation and Boltzmann transport, 5 runs (20 atoms): from 12 s (38 bands, 30 irreducible k-points) to 32 s (42 bands, 800 irreducible k-points) on 4 vCPUs (AMD EPYC), summing to 1.8 min.", "Together these used 5.4 vCPU-hours."]}}